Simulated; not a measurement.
{"formula": "K2NaTlBr4", "space_group": "P2/m", "property": "effective masses", "method": {"name": "r²SCAN+rVV10 without spin–orbit coupling or phonons, as the bare bands' conductivity masses, averaged over each edge's carriers at 300 K", "program": "The DFT code and BoltzTraP2 26.3.1", "known_error": "Without spin–orbit coupling, masses in compounds of Tl, Pb, Bi, Po or At can be far off, and in our tests on two lead chalcogenides were about four times the measured ones or more."}, "notes": ["A carrier's mass is the harmonic mean over directions.", "The distance to the next band is the least at one k-point, among the states within 0.1 eV of the edge.", "Spin–orbit coupling on its heavy atoms can change the masses markedly.", "Coordinates of k are in the reciprocal axes of the conventional cell.", "The remaining notes are on the crystal's structure and ground state.", "Without spin–orbit coupling, the gap in r²SCAN+rVV10 of a halide of Tl or Pb is typically about 10% too narrow.", "With spin–orbit coupling a gap in r²SCAN+rVV10 is usually too narrow, so it needn't be nearer the real one than the gap without."], "values": {"electron_mass_mₑ": 0.63, "electron_masses_by_direction_mₑ": {"along b": 0.45, "along c": 0.49, "normal to the bc plane": 1.9}, "electron_density_of_states_mass_mₑ": 0.72, "effective_density_of_conduction_states_at_300_K_per_cm3": 1.5e+19, "conduction_bottom_at": "zone-boundary point k = (0.5, 0, 0)", "distance_to_the_next_conduction_band_eV": 0.95, "hole_mass_mₑ": 1.8, "hole_masses_by_direction_mₑ": {"at 5° from the normal to the ab plane": 0.86, "along b": 3.3, "at 5° from a": 4.2}, "hole_density_of_states_mass_mₑ": 2.0, "effective_density_of_valence_states_at_300_K_per_cm3": 6.9e+19, "valence_top_at": "zone-boundary point k = (0, 0, 0.5)", "distance_to_the_next_valence_band_eV": 0.99}, "structure": {"cell": {"a": 7.811, "b": 4.525, "c": 7.954, "beta": 109.21}, "sites": [["K", "1a", 0, 0, 0], ["K", "1f", 0, 0.5, 0.5], ["Na", "1e", 0.5, 0.5, 0], ["Tl", "1g", 0.5, 0, 0.5], ["Br", "2m", 0.2652, 0, 0.7697], ["Br", "2n", 0.2556, 0.5, 0.2341]], "relaxed_in": "r²SCAN+rVV10", "starting_structure": "a calculated one from the Alexandria database"}, "ground_state": {"method": "r²SCAN+rVV10", "program": "dft", "energy_above_hull_meV_per_atom": 31, "magnetic_order": "none"}, "run_times": {"this_property": ["r²SCAN+rVV10 single point with band energies, 5 runs (8 atoms, 32 k-points): from 6 s (bands at 261 k-points) to 13 s (bands at 320 k-points) on 16 vCPUs (Intel Xeon), summing to 46 s.", "BoltzTraP2, band interpolation and Boltzmann transport (8 atoms, 2 bands, 590 irreducible k-points): 6 s on 4 vCPUs (Intel Xeon).", "Together these used 13 vCPU-minutes."]}}